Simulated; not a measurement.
{"formula": "SnH2F4", "space_group": "Cc", "property": "orbital make-up of the electronic states", "method": {"name": "r²SCAN+rVV10, with Löwdin's projections of the states", "program": "our DFT code", "known_error": "In our tests on 61 crystals, our DFT code and VASP agreed within 0.05 eV on a centre and 1 point on a share nine times in ten, but another choice of orbitals often changes a share by 10 to 60% of itself, and typically moves a centre by 0.1 eV, or by 0.3 for an early metal's d and 0.7 for a metal's p."}, "notes": ["Our DFT code projects the states on free atoms' orbitals, made orthogonal by Löwdin's method, and our own script averages over energy, so counts and shares are approximate.", "A shell's centre is the mean energy of the middle 80% of its filled states, over all its element's atoms, and its marks are the means around their 10% and 90% points. Its count includes its share of the bonds, so a formally empty shell has one too.", "What a shell has below the lowest energy that is counted, as in the 2s bands of N, O and F, is left out, so its count can be short.", "Energies are from the valence-band top, and states are counted down to −12 eV, or −17 for Sn 5s. A shell may have gaps between its marks, so its centre is a mean and needn't be a level. Weight in a distant band can pull a mark far out, and the centre too.", "The shares of the highest filled and the lowest empty state are means over any states that are degenerate with them. Those within 0.3 eV can differ, since a flatter band nearby can outweigh that state.", "The rest of the states lies in shells that aren't named, such as most elements' outer s, or in no orbital, as between the atoms.", "These states are calculated without spin–orbit coupling, which would split Sn 5p.", "The remaining notes are on the crystal's structure and ground state.", "The gap of a halide in r²SCAN+rVV10 is typically 25 to 35% too narrow, by our tests."], "caution": "The crystal's structure or ground state is in some doubt; see the notes after the results.", "values": {"filled_shells": {"Sn 5s": {"electrons_per_atom": 1.8, "centre_eV": -2.57, "lower_mark_eV": -7.2, "upper_mark_eV": -0.1}, "Sn 5p": {"electrons_per_atom": 0.8, "centre_eV": -3.23, "lower_mark_eV": -6.4, "upper_mark_eV": -0.3}, "H 1s": {"electrons_per_atom": 0.3, "centre_eV": -7.62, "lower_mark_eV": -8.1, "upper_mark_eV": -5.4}, "F 2p": {"electrons_per_atom": 5.6, "centre_eV": -3.91, "lower_mark_eV": -7.3, "upper_mark_eV": -2.7}}, "shares_within_0.3_eV_of_the_valence_band_top_percent": {"Sn 5s": 52, "F 2p": 35, "Sn 5p": 12, "the rest": 1}, "shares_within_0.3_eV_of_the_conduction_band_bottom_percent": {"Sn 5p": 80, "F 2p": 8, "H 1s": 3, "the rest": 8}, "shares_of_the_highest_filled_state_percent": {"Sn 5s": 52, "F 2p": 35, "Sn 5p": 12, "the rest": 1}, "shares_of_the_lowest_empty_state_percent": {"Sn 5p": 80, "F 2p": 8, "H 1s": 3, "the rest": 9}}, "structure": {"cell": {"a": 5.197, "b": 10.201, "c": 7.037, "beta": 102.17}, "sites": [["Sn", "4a", 0, 0.1407, 0], ["H", "4a", 0.0185, 0.4541, 0.6941], ["H", "4a", 0.4179, 0.2586, 0.8759], ["F", "4a", -0.0275, 0.2778, 0.2142], ["F", "4a", 0.2078, 0.4597, 0.6721], ["F", "4a", 0.2811, -0.0547, 0.7248], ["F", "4a", 0.3714, 0.2766, 0.0083]], "relaxed_in": "r²SCAN+rVV10", "starting_structure": "a calculated one from the Alexandria database"}, "ground_state": {"method": "r²SCAN+rVV10", "program": "our DFT code", "energy_above_hull_meV_per_atom": 44, "magnetic_order": "none"}, "notes_on_the_results": {"notes": ["The remaining notes are on the crystal's structure and ground state.", "The crystal's relaxation moved far from the starting structure.", "Started from a learned potential's guess instead, DFT relaxes the crystal into another form, with space group Cc and 12.37 Å³ per atom, which is 24 meV per atom lower, and which the energy above the hull doesn't count."]}, "run_times": {"this_property": ["Our DFT code, r²SCAN+rVV10 single point with density of states (14 atoms, 144 k-points, 1,152-point k-mesh for the density of states): 46 s on 16 vCPUs (Intel Xeon)."]}}